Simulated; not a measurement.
{"formula": "Tm2CdS4", "space_group": "Fd-3m", "property": "an insulator's quasiparticle gap, as photoemission measures it", "method": {"name": "G₀W₀, starting from the crystal as relaxed in r²SCAN", "program": "dft", "settings": {"start": "r²SCAN"}, "as_run": ["G₀W₀ from r²SCAN, by the DFT code, on the structure that r²SCAN relaxed in the DFT code, with the screening's full dependence on frequency and without spin–orbit coupling or phonons."], "by_quantity": ["band gap, least direct gap: G₀W₀ from r²SCAN"], "in_general": "One step of many-body perturbation theory corrects a starting functional's band edges for screened exchange and correlation. Excitons, phonons and spin–orbit coupling, which usually lower absorption edges, are left out. Started from r²SCAN it averaged 0.1 eV above 24 simple solids' measured gaps, and started from HSE06 0.3, scattering by 0.2. From r²SCAN, shallow filled d levels left gaps too narrow, by 1.4 eV in CuCl and 0.5 in ZnO, probably partly because our basis is incomplete. The DFT code calculates the quasiparticle levels. Our own scripts extrapolate them in plane waves and k-points, interpolate the corrections onto the crystal's denser bands, and for heavy atoms may estimate spin–orbit coupling from its effect in r²SCAN.", "caveats": ["Our PAW files hold the 4f electrons of Tm in the core, as those of a trivalent ion, so its 4f moments and levels are left out unless a method treats that shell by name."]}, "notes": ["G₀W₀ from r²SCAN, by the DFT code, on the structure that r²SCAN relaxed in the DFT code, with the screening's full dependence on frequency and without spin–orbit coupling or phonons.", "The 4f electrons of Tm are held in the core, so this is the gap between the other bands, and any 4f level inside it is missed. There is no harder PAW file with that core, so every run has the usual one for Tm."], "structure": {"origin_choice": 2, "cell": {"a": 11.113}, "sites": [["Tm", "16c", 0, 0, 0], ["Cd", "8b", 0.375, 0.375, 0.375], ["S", "32e", 0.2422, 0.2422, 0.2422]], "relaxed_in": "r²SCAN", "starting_structure": "a calculated one from the Materials Project"}, "values": {"band_gap_by_G₀W₀_from_r²SCAN_in_eV": 2.8, "least_direct_gap_by_G₀W₀_from_r²SCAN_in_eV": 2.8, "excess_of_the_least_direct_gap_over_the_band_gap_by_G₀W₀_from_r²SCAN_in_eV": 0}, "notes_on_the_results": {"notes": ["Band gap by G₀W₀: 2.80 eV, direct, at Γ.", "In r²SCAN, G₀W₀'s two edge states lie 1.61 eV apart. With bare exact exchange in place of r²SCAN's exchange and correlation they would lie 8.3 eV apart, so screening takes back 5.5 eV. The quasiparticles' weights Z are 0.77 at the top and 0.81 at the bottom.", "Convergence: 16 k-points, with the screening and the empty bands cut off at 100 eV, give an unconverged 2.53 eV. Extrapolating the mesh, from 8 and 16 points, changes that by +0.07 eV. Extrapolating the basis, by runs with harder PAW files and cutoffs of up to 260 eV on a coarser mesh, and by a remainder that is fitted to higher cutoffs in small cells, changes it by +0.20 eV. The numerical error is about ±0.08 eV, mostly from the k-mesh."], "on_the_method": {"caveats": ["The numerical error is about ±0.08 eV, mostly from the k-mesh."], "uncertainty_of_the_calculation": {"band gap": "0.08 eV"}}}, "run_times": {"this_calculation": ["G₀W₀@r²SCAN quasiparticle energies with their ground state, 5 runs (14 atoms): from 10 s (1 k-point, 845 bands, 100 eV screening cutoff) to 29 s (2×2×2 k-mesh, 845 bands, 100 eV screening cutoff) on 4 vCPUs, summing to 1.9 min.", "G₀W₀@r²SCAN quasiparticle energies with their ground state (14 atoms, 1 k-point, 3,332 bands, 260 eV screening cutoff): 39 s on 16 vCPUs (Intel Xeon).", "r²SCAN single point with band energies (14 atoms, 3×3×3 k-mesh, bands at 1 k-point): 5 s on 4 vCPUs (AMD EPYC).", "Together these used 18 vCPU-minutes."]}}